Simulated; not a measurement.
{"property": "capture of carriers at a defect's level", "host": "Hf₀.₅Zr₀.₅O₂ in hafnia's polar orthorhombic form, with Hf and Zr in alternate (001) planes", "formula": "HfZrO4", "space_group": "Pc", "defect": "La on a site of Hf next to a vacancy of O", "symbol": "La_Hf–v_O", "level": "(0/-1)", "lies_on": "site 2 of O's 4 kinds (2 Hf and 1 Zr at a mean 2.11 Å in the crystal)", "series": ["Capture at the levels of La_Hf–v_O in Hf₀.₅Zr₀.₅O₂ in hafnia's polar orthorhombic form, with Hf and Zr in alternate (001) planes", "Capture at the (0/-1) level of La_Hf in Hf₀.₅Zr₀.₅O₂ in hafnia's polar orthorhombic form, with Hf and Zr in alternate (001) planes, alone and with a neighbouring defect", "Capture at the (0/-1) level of v_O in Hf₀.₅Zr₀.₅O₂ in hafnia's polar orthorhombic form, with Hf and Zr in alternate (001) planes, alone and with a neighbouring defect"], "method": "Every value is calculated by DFT, and not measured, in our plane-wave PAW DFT code. Each is under its method's name: the screened hybrid HSE06; DD-r²SCAN, which is r²SCAN with a share of 1/ε∞ = 0.205 of unscreened exact exchange; the middle-range hybrid HISS; or plain r²SCAN, whose gap is too narrow. The cell has 144 sites, on r²SCAN's lattice, with one mean-value k-point and smooth cutoffs centred on 510 eV (HSE06 and HISS) and 540 eV (DD-r²SCAN and r²SCAN). Each charge's start came from a search of many sites, shapes and spins in r²SCAN and HSE06, on an earlier build. HSE06 relaxed those starts. To find two states that a downhill path joins, one charge's structure is then given the other charge and relaxed. Each method relaxed both states at those spins, and followed each along the line through the minima, with closed shells kept unpolarised. Lower electronic states were searched for at both minima's structures, and not at the other points. The points take a looser SCF tolerance than the default, which moved a test's energy by under 0.2 meV. Where the carrier leaves its orbital on the defect, the difference of the two curves is extended as a straight line. Levels have Kumagai and Oba's correction (Phys. Rev. B 89, 195205), and count from that method's own band edges. The ions beyond the cell are added, as a second vibration that a point charge displaces, to the relaxation energies, Huang–Rhys factors, light, barriers and cross-sections. Cross-sections follow Alkauskas, Yan and Van de Walle (Phys. Rev. B 90, 075202), on each method's anharmonic curves. All take HSE06's electron–phonon coupling with the bands within 26 meV of the edge, uncorrected for the cell's charge, and a point charge's Sommerfeld factor at HSE06's harmonic mean mass. That analysis is by our own code. There is no spin–orbit coupling, dispersion term, vibrational entropy or narrowing of the gap by vibrations.", "lab_check": {"result": "This kind missed most of the marks that were set before it was compared with measurements. Only its levels passed. The figures are HSE06's, mostly for Si, Ge and GaN, and no gate oxide or silicon nitride was checked.", "levels": "Passed in HSE06 and DD-r²SCAN, and missed in the other two. 55 of 57 were found, and missed by 0.13 eV on average (10% of the gap), and by up to 0.67. DD-r²SCAN's missed by 0.13, HISS's by 0.18 and r²SCAN's by 0.28. Differences within a host missed by 0.14 eV, which is 90% of their mean size, though those over 0.2 eV had the right sign in 93% of pairs. The only three in oxides (Ga₂O₃ and ZnO) were all about 0.4 eV too shallow (34 to 71% of their depth). HSE06's gaps of GaN and AlN are 8% too narrow, and the other hybrids' 5 to 16% too wide. Oxides' gaps may be further off.", "relaxation_energies": "Missed. 20 were too large by 0.17 eV on average (53% of the measured mean), as an offset and not a factor, and the other hybrids' were larger still. In GaN about 0.07 eV of that comes from how the measured ones are defined. Changes within a host were good to 28%, and those over 0.1 eV had the right sign in 96% of pairs. Ten phonon energies were 37% too low, largely as they leave out the ions beyond the cell.", "light": "Missed. All 16 energies were too low, by 0.45 eV on average (17%; DD-r²SCAN's missed by 12% and HISS's by 11%) and by up to 1.3 in ZnO, though changes over 0.2 eV within a host all had the right sign. Ten widths in GaN were within 11% on average, but their order was unreliable.", "cross_sections": "Missed badly. 30 of 44 got a value. The 16 that release under three times their relaxation energy were off by a median factor of 10, and by up to 10⁵. The other 14 were off by a median factor of about 6,000, and by up to 10¹⁰ or more, nearly all too low, as were all 7 at attractive centres.", "barriers": "Missed. The cross-sections' own had a value for only 11, which missed by 0.02 eV on average, or as much as their size. Of the 16 classical barriers on the curves, 8 were under 0.1 eV, and the rest were 0.12 to 2.3 eV. So a high barrier or a small cross-section here doesn't show that the real capture is slow."}, "known_error": "A random sample, of 69 levels of 25 defects, was repeated in HSE06 in a cell about twice as large, at one k-point. In gaps over 2 eV the levels moved by 0.3% of the gap on average, the relaxation energies by 1.5% of their mean and the barriers by 5% of theirs. In narrower gaps those were 1.3%, 7% and 27%, the last mostly in a few cases. Cross-sections typically moved under twofold, but at worst by over 10⁵ (in Ge). By the later, fuller set of those repeats, about one in nine distances between the minima, and one in seven Huang–Rhys factors, moved by 10% or more. Searching 26 crossings in all coordinates changed their barriers by about 20% of their mean, and lowered 5 by over 0.1 eV. In a small cell, VASP's HSE06 repeated 172 sums of the two relaxation energies to 0.3% of their mean in the wider gaps, and to 0.5% in the narrower. In one more it ended in another electronic state, and was 55% higher. A barrier that rests on an extended curve is rough. Searching 61 defects again, with three times the random moves, found a lower state at 7 of their 183 stable charges (4%).", "definitions": "Q is the mass-weighted distance along the straight line from the higher charge's minimum (x = 0) to the lower's (x = 1). A charge's relaxation energy is its energy at the other's structure above its own minimum. Its phonon energy is from the cell's curvature along Q about that minimum, and its Huang–Rhys factor counts the phonons in its relaxation. A barrier on the curves is the least classical energy at which the two states meet, with the carrier at its band's edge. Tunnelling or a crossing off the line can make a real activation energy far lower, and a repulsive centre's field adds to it. Marcus's is (released − λ)²/4λ, for the mean relaxation energy λ, where the two are within twofold. A capture is inverted if it releases more than the final charge's relaxation energy. Light's energies are vertical ones, between the level and that band's edge. They're given where they lie in the gap and both charges keep the carrier on the defect, and don't show that it glows. A width is at half height, for a Gaussian. It takes one vibration along the line for all those in the cell, and so is narrower than they would give wherever soft and stiff ones both take part. A cross-section is for direct capture by many phonons alone, into one final structure, and is the coefficient over √(3kT/m), with the density-of-states mass. It leaves out capture through excited or hydrogen-like states, other vibrations, Auger capture and light, so a real one can be far larger. The carrier is taken to be in its band, though many oxides trap holes by themselves. A host's atom between the sites, with an empty site beside it, has sometimes just swung aside by about 1 Å, with its bonds whole. A small v is a vacancy.", "notes_with_values_in_HSE06_unless_they_name_another_method": ["In this host HSE06 traps a hole with no defect, about 0.35 eV from its band's edge. So a defect binds one only by as much as its level is deeper than that."], "band_gap_eV": {"HSE06": 5.62, "DD-r²SCAN": 6.33, "HISS": 6.49, "r²SCAN": 4.47}, "level_above_valence_band_eV": {"HSE06": 4.53, "DD-r²SCAN": 4.98, "HISS": 5.21, "r²SCAN": 3.78}, "distance_between_the_minima_u½Å": {"HSE06": 2.22, "DD-r²SCAN": 2.24, "HISS": 2.29, "r²SCAN": 2.07}, "longest_move_of_an_atom_Å": {"HSE06": 0.13, "DD-r²SCAN": 0.13, "HISS": 0.13, "r²SCAN": 0.12}, "part_of_each_relaxation_energy_from_ions_beyond_the_cell_eV": 0.29, "states": [{"charge": 0, "net_spin_μB": 1, "structure_in_HSE06": "One La lies on a 7-fold site of Hf, with 7 O at 2.30 to 2.81 Å. A 3-fold site of O is empty, 1.82 Å from the La.", "relaxation_energy_eV": {"HSE06": 0.85, "DD-r²SCAN": 0.87, "HISS": 0.93, "r²SCAN": 0.76}, "phonon_energy_meV": {"HSE06": 31, "DD-r²SCAN": 31, "HISS": 32, "r²SCAN": 30}, "Huang_Rhys_factor": {"HSE06": 22.0, "DD-r²SCAN": 22.0, "HISS": 23.0, "r²SCAN": 19.0}}, {"charge": -1, "net_spin_μB": 0, "structure_in_HSE06": "One La lies on a 7-fold site of Hf, with 7 O at 2.31 to 2.86 Å. A 3-fold site of O is empty, 1.81 Å from the La.", "relaxation_energy_eV": {"HSE06": 0.79, "DD-r²SCAN": 0.81, "HISS": 0.87, "r²SCAN": 0.69}, "phonon_energy_meV": {"HSE06": 30, "DD-r²SCAN": 30, "HISS": 31, "r²SCAN": 29}, "Huang_Rhys_factor": {"HSE06": 20.0, "DD-r²SCAN": 21.0, "HISS": 22.0, "r²SCAN": 17.0}}], "electron_capture": {"reaction": "La_Hf–v_O(0) + e⁻ → La_Hf–v_O(-1)", "centre": "neutral", "energy_released_eV": {"HSE06": 1.09, "DD-r²SCAN": 1.35, "HISS": 1.29, "r²SCAN": 0.69}, "barrier_on_the_curves_eV": {"HSE06": 0.03, "HISS": 0.06, "r²SCAN": 0.0}, "Marcus's_barrier_eV": {"HSE06": 0.02, "DD-r²SCAN": 0.08, "HISS": 0.04, "r²SCAN": 0.0}, "emitted_light_eV": {"HSE06": 0.3, "DD-r²SCAN": 0.54, "HISS": 0.42}, "absorbed_light_that_frees_the_carrier_eV": {"HSE06": 1.94, "DD-r²SCAN": 2.22, "HISS": 2.21, "r²SCAN": 1.45}, "direct_multiphonon_cross_section_at_300_K_cm²": {"HSE06": 2.2e-15, "DD-r²SCAN": 4.3e-16, "HISS": 1.2e-15, "r²SCAN": 4.2e-15}, "its_range_among_the_hybrids_in_decades": 0.7, "in_HSE06": {"coupling_eV_per_u½Å": 0.017, "coupling_taken_at": "La_Hf–v_O(-1)", "Sommerfeld_factor_at_300_K": 1.0, "coefficient_at_300_K_cm³_per_s": 1.9e-08, "cross_section_cm²": {"150 K": 2.6e-15, "450 K": 2e-15}, "its_activation_energy_near_300_K_eV": 0.0}}, "hole_capture": {"reaction": "La_Hf–v_O(-1) + h⁺ → La_Hf–v_O(0)", "centre": "attractive", "energy_released_eV": {"HSE06": 4.53, "DD-r²SCAN": 4.98, "HISS": 5.21, "r²SCAN": 3.78}, "barrier_on_the_curves_eV": {"HSE06": "over 2.5", "DD-r²SCAN": "over 2.5", "HISS": "over 2.5", "r²SCAN": "over 2.5"}, "Marcus's_barrier_eV": {"HSE06": "over 2.5", "DD-r²SCAN": "over 2.5", "HISS": "over 2.5", "r²SCAN": "over 2.5"}, "emitted_light_eV": {"HSE06": 3.68, "DD-r²SCAN": 4.11, "HISS": 4.28, "r²SCAN": 3.02}, "its_width_at_0_K_eV": {"HSE06": 0.48, "DD-r²SCAN": 0.48, "HISS": 0.5, "r²SCAN": 0.46}, "absorbed_light_that_frees_the_carrier_eV": {"HSE06": 5.32, "DD-r²SCAN": 5.79, "HISS": 6.07, "r²SCAN": 4.47}, "doubts_on_the_cross_section": "In HSE06 the capture releases over three times its relaxation energy, where one vibration gives far too little, and other routes usually take over. The coupling along the line is very weak, as it is where symmetry forbids it, so other vibrations, or a band just past the edge, may carry the capture. An attractive centre often captures much faster through its hydrogen-like states.", "direct_multiphonon_cross_section_at_300_K_cm²": {"HSE06": "under 1e-24", "DD-r²SCAN": "under 1e-24", "HISS": "under 1e-24", "r²SCAN": "under 1e-24"}, "in_HSE06": {"coupling_eV_per_u½Å": 0.0014, "coupling_taken_at": "La_Hf–v_O(0)", "Sommerfeld_factor_at_300_K": 9.0}}, "agreement_between_methods": {"the_level_lies": {"in the gap's upper half": "HSE06, DD-r²SCAN, HISS and r²SCAN"}, "the_lower_barrier_on_the_curves_is": {"the electron's": "HSE06, DD-r²SCAN, HISS and r²SCAN"}, "the_electron's_capture_is": {"inverted": "HSE06, DD-r²SCAN, HISS and r²SCAN"}, "the_hole's_capture_is": {"inverted": "HSE06, DD-r²SCAN, HISS and r²SCAN"}, "range_of_λ_among_the_hybrids_as_percent_of_its_mean": 9}, "atoms_in_HSE06": {"orbital_that_takes_the_carrier": "By Löwdin's projections at x = 0.5 and one k-point, which can make like atoms differ, it has 31% on Zr1 (mostly d), 21% on La1 (mostly d) and 19% on Hf1 (mostly d), and 3% on the half of the atoms that is furthest from the defect.", "bonds_and_near_distances_that_change_most_Å_from_0_to_-1": ["Zr1–Hf1 3.598 → 3.397", "O12–Zr1 2.193 → 2.323", "Hf1–La1 3.667 → 3.570", "Zr1–La1 3.695 → 3.601", "Hf1–O11 2.034 → 2.121", "Hf2–O6 2.332 → 2.272", "Zr2–O6 2.166 → 2.114", "Zr1–O10 2.099 → 2.147", "O8–La1 2.812 → 2.860"], "shortest_distances_between_a_vacancy's_neighbours_Å": ["Zr–Hf 3.60 → 3.40 (3.43 in the perfect crystal)", "Hf–La 3.67 → 3.57 (3.77 in the perfect crystal)", "Zr–La 3.70 → 3.60 (3.72 in the perfect crystal)"], "columns": "atom | place at x = 0, in Å from the defect's middle | move to x = 1, in Å | moments at x = 0 and 1, in μB | Bader charges likewise", "nearest_atoms": ["La1 | 0.37 -0.75 0.36 | -0.01 0.01 -0.01 | 0.22 0.00 | 2.05 2.02", "Hf1 | -2.21 1.85 0.38 | 0.09 -0.03 -0.06 | 0.17 0.00 | 2.64 2.39", "Zr1 | 0.20 1.83 -2.28 | -0.06 -0.04 0.08 | 0.32 0.00 | 2.37 2.10", "O1 | -0.97 -2.05 1.71 | -0.01 0.00 0.01 | 0.00 0.00 | -1.36 -1.37", "O2 | 2.34 0.19 -0.47 | 0.01 -0.01 0.00 | 0.01 0.00 | -1.37 -1.37", "O3 | 1.13 0.14 2.41 | 0.00 -0.01 0.00 | 0.00 0.00 | -1.34 -1.35", "O4 | -1.18 -2.04 -0.98 | -0.01 -0.02 0.01 | 0.00 0.00 | -1.38 -1.38", "O5 | 1.65 -2.37 -0.97 | 0.00 -0.01 0.00 | 0.00 0.00 | -1.38 -1.39", "O6 | -1.09 3.02 -0.92 | 0.00 0.12 -0.01 | 0.04 0.00 | -1.43 -1.41", "O7 | 1.80 -2.30 1.68 | 0.01 -0.01 0.01 | 0.01 0.00 | -1.37 -1.37", "O8 | -1.45 0.66 1.97 | -0.04 0.01 0.05 | 0.01 0.00 | -1.41 -1.40", "O9 | -2.89 0.10 -0.38 | -0.05 -0.01 0.02 | 0.02 0.00 | -1.40 -1.40", "Hf2 | 0.53 4.11 0.36 | 0.00 -0.01 -0.01 | 0.01 0.00 | 2.78 2.77", "O10 | -0.87 3.17 -3.48 | -0.02 0.00 0.00 | 0.01 0.00 | -1.38 -1.39", "O11 | -3.50 2.78 1.65 | 0.01 -0.01 -0.01 | 0.01 0.00 | -1.37 -1.38", "O12 | 1.78 2.76 -3.48 | 0.02 0.02 -0.01 | 0.01 0.00 | -1.39 -1.39", "Zr2 | -2.45 4.14 -2.18 | -0.01 0.00 -0.02 | 0.01 0.00 | 2.74 2.73"]}, "curves_in_HSE06": {"columns": "x | Q in u½Å | the cell's energy in eV above its own minimum, of La_Hf–v_O(0) | of La_Hf–v_O(-1). Brackets mark a point that the curve leaves out, as one charge's electrons are changing their state there or before it, and a dash one that wasn't obtained.", "points": ["-2.12 | -4.70 | (2.513) | –", "-1.56 | -3.45 | 1.400 | (2.739)", "-1.02 | -2.27 | 0.602 | (1.882)", "-0.50 | -1.10 | 0.141 | 1.088", "0.00 | 0.00 | 0.000 | 0.503", "0.25 | 0.55 | 0.035 | 0.287", "0.50 | 1.11 | 0.141 | 0.129", "0.75 | 1.66 | 0.318 | 0.033", "1.00 | 2.22 | 0.564 | 0.000", "1.52 | 3.37 | 1.301 | 0.146", "2.05 | 4.54 | 2.368 | 0.608", "2.58 | 5.72 | 3.757 | 1.409", "3.12 | 6.92 | 5.531 | 2.609"]}, "host_crystal": {"primitive_cell_Å": ["0.0000 5.0511 0.0000", "-0.0077 0.0000 5.0781", "5.2654 0.0000 -0.0080"], "supercell_matrix": [[-2, 1, -1], [1, -2, -1], [-1, -2, 1]], "nearest_image_Å": 12.5, "means_over_directions_in_r²SCAN": {"optical_permittivity": 4.88, "static_permittivity": 23.6, "mean_longitudinal_optical_phonon_meV": 83}, "masses_of_one_band_and_valley_in_HSE06": {"electron": {"density_of_states": 1.8, "harmonic_mean": 1.8}, "hole": {"density_of_states": 2.5, "harmonic_mean": 1.7}}}, "run_times": ["HSE06 relaxation and search for lower electronic states in our DFT code, 3 runs (143 atoms): 27 to 41 s each on one H100.", "HSE06 in our DFT code: both charges' relaxations, the points of both curves, and the searches for lower electronic states (143 atoms): 225 s on one H100.", "HSE06 relaxation of the perfect supercell, and band edges in the primitive cell, in our DFT code (144 atoms): 24 s on one H200.", "HSE06 electron–phonon couplings with the band edges in our DFT code (143 atoms): 132 s on one H100.", "DD-r²SCAN in our DFT code: both charges' relaxations, the points of both curves, and the searches for lower electronic states (143 atoms): 377 s on one H100.", "DD-r²SCAN relaxation of the perfect supercell, and band edges in the primitive cell, in our DFT code (144 atoms): 24 s on one H200.", "HISS in our DFT code: both charges' relaxations, the points of both curves, and the searches for lower electronic states (143 atoms): 358 s on one H100.", "HISS relaxation of the perfect supercell, and band edges in the primitive cell, in our DFT code (144 atoms): 34 s on one H200.", "r²SCAN in our DFT code: both charges' relaxations, the points of both curves, and the searches for lower electronic states (143 atoms): 1,241 s on 32 vCPUs (Intel Xeon 6975P-C).", "r²SCAN relaxation of the perfect supercell, and band edges in the primitive cell, in our DFT code (144 atoms): 17 s on 32 vCPUs (AMD EPYC)."]}